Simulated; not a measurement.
{"formula": "K2SnF6", "space_group": "P-3m1", "property": "electric field gradients and quadrupole couplings", "method": {"name": "r²SCAN", "program": "dft", "known_error": "In our tests on 74 crystals, 83 quadrupole couplings of various elements lay typically 10% from the measured ones, and within 25% four times in five, though small ones can be far off."}, "notes": ["The gradients are for atoms at rest. Vzz is the tensor's principal value of largest size. A coupling is the size of eQVzz/h, for the isotope's tabulated quadrupole moment Q (Stone, IAEA, INDC(NDS)-0833, 2021).", "Spin–orbit coupling is left out, which can move the gradients at and beside Sn. In our tests it moved some heavy elements' by next to nothing, and Bi's in Bi₂Se₃ by over half.", "The remaining notes are on the crystal's structure and ground state.", "The gap of a halide in r²SCAN is typically 25 to 35% too narrow, by our tests."], "caution": "The crystal's structure or ground state is in some doubt; see the notes after the results.", "values": {"sites": {"K": {"Vzz_1e21_V_per_m2": -0.62, "asymmetry": 0.0, "Vzz_axis": "along c", "isotope": "39K", "quadrupole_coupling_size_MHz": 0.901, "highest_NQR_line_MHz": 0.451}, "Sn": {"Vzz_1e21_V_per_m2": 3.72, "asymmetry": 0.0}, "F": {"Vzz_1e21_V_per_m2": 10.7, "asymmetry": 0.11}}}, "structure": {"cell": {"a": 5.858, "c": 4.615}, "sites": [["K", "2d", "1/3", "2/3", 0.3012], ["Sn", "1a", 0, 0, 0], ["F", "6i", 0.1631, 0.8369, 0.7669]], "relaxed_in": "r²SCAN", "starting_structure": "a calculated one from the Materials Project"}, "ground_state": {"method": "r²SCAN", "program": "dft", "energy_above_hull_meV_per_atom": 0, "magnetic_order": "none"}, "notes_on_the_results": {"notes": ["The remaining notes are on the crystal's structure and ground state.", "Learned potentials relaxed some other structures of this formula and put them higher, and DFT didn't calculate them, so one may still be lower."]}, "run_times": {"this_property": ["r²SCAN single point with electric field gradients (9 atoms, 384 k-points): 10 s on 4 vCPUs (Intel Xeon)."]}}